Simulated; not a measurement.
{"film": "Ir", "face": "Ir(111)", "precursor": "Ir(acac)(CO)2", "co_reactants": ["AlH3(N(CH3)3)"], "abbreviations": {"Hacac": "acetylacetone (enol), C5H8O2", "acac": "acetylacetonate, C5H7O2"}, "about": "A calculated cycle of thermal atomic layer deposition (ALD), in growth on one face of the film itself, so it says nothing of nucleation on another material. Its values are calculated, and use a measurement only where they say so. The precursor and the process may never have been tried, and volatility wasn't calculated. * marks an adsorbed species, (g) a gas and (s) a solid. Formulas show which atoms are joined, and no multiple bonds.", "caveat": "In rev-vdW-DF2's tests of this slab with Cl, CO and an adatom, a finer k-mesh than the energies' moved an energy of adsorption by up to 0.02 eV (1.0%), a wider cell (where the site was the same) by 0.05 eV (2.3%), and more held layers by 0.06 eV (2.9%), where the percentages are of those energies' mean size.", "series": ["Thermal ALD on Ir(111) with AlH3(N(CH3)3), in which the metal's precursor changes", "Thermal ALD on Ir(111) from Ir(acac)(CO)2, in which the co-reactant changes", "Thermal ALD from Ir(acac)(CO)2 and AlH3(N(CH3)3), in which the film or its face changes"], "conditions": "Ir(acac)(CO)2 at 10 Pa for 2 s, then AlH3(N(CH3)3) at 100 Pa for 10 s, each followed by 5 s in vacuum.", "method": {"slab": "The slab was cut from the crystal at rev-vdW-DF2's lattice (a = 3.859 Å), and is 11.1 Å thick, with its lowest 67% of atoms held.", "dft": "Plane-wave PAW DFT in our DFT code. Each adsorbed fragment and each step was calculated alone on a slab about 11 to 14 Å wide. Learned potentials proposed poses and paths, and rev-vdW-DF2 gave the structures and the adsorbates' harmonic vibrations. r²SCAN+rVV10, optB88-vdW and RPBE are single points on those. optB88-vdW is close kin to rev-vdW-DF2, so their agreement shows little. RPBE has no dispersion, and can leave a molecule unbound on those structures, which acts as a false barrier to its landing, so its kinetics means little for bulky precursors.", "network": "The steps were listed by rule: the loss of each ligand, the scissions of small fragments, chosen transfers of H and of ligands, and the ways to volatile products. A step outside that list may be faster. A metal complex or silane that any of our cycles doses is taken only in the pose in which it lands, even where a step makes it on the face. Some have a form that is lower by 0.2 to about 2 eV, so such a step can be far too slow. A larger ligand breaks down only by the one or two routes that a rough search with the learned potential PET-MAD found easiest, and takes H in one order. That choice matters: for one Ru precursor, adding other cycles' carbon fragments cut the growth 7 to 600 times, and the precursor's own deposition thousands of times. The co-reactant by itself runs on all this cycle's steps, which depend on the precursor's ligands, so its own deposit, and whether growth counts as self-limited, can differ greatly between cycles on one face.", "rates": "Harmonic transition-state theory, on the adsorbates' own modes less a saddle's lowest, with those under 50 cm⁻¹ raised to that, and ideal gases with their full entropy. There's no tunnelling, and equivalent paths count once. Diffusion and a molecule's landing in its adsorbed state are assumed to have no barrier. An atom joins or leaves a solid, with no barrier, as a bare adatom. On a flat face a lone one usually lies well above the solid, so the last ligand may leave more easily at a real step or island. A metal atom can also do so with one of the face's O, as at a kink, and in a further run with one halogen. Either can give etching, which may or may not be real. Where DFT's layers of a compound film's own elements, or of Al or Zn, gather into islands, atoms also pass straight between those and the solids, which can speed etching as well as growth, though a step's values are a lone adatom's. Other atoms first have to leave theirs.", "simulation": "Our own mean-field rate equations, with 15 sites a nm² and nothing fitted to measurements, ran from the clean face for up to 100 cycles. Residues can go on building up for thousands, so even a growth that isn't marked as still changing may later fall, or stop. By-products never return, one with a metal, Si or B but no C or H leaves no faster than its vapour pressure in that functional allows (where it isn't also a reactant, and the calculated solids and 100 Pa of O2 can make it up; RPBE's is often many powers of ten above the others', and can give false etching), and the face keeps its structure. In a cycle, residues stay on top and block the face, and a solid that their chemical potentials favour is only noted. The precursor was also run by itself, on the steps that all its cycles on this face share, and once more with its metal's carbides, nitrides, oxides and phosphides free to grow and one atomic layer of the film within reach. Any carbon of its own can also become graphite, with no barrier, in a third such run, and in no other. In those three its own O, and its N except on a nitride, are crowded as its other fragments are. No other solid has a surface of its own, so the model can miss the growth of an oxide that ends a real window. The cycles ended sooner only where they repeated exactly, or were very slow to integrate. Any others are marked as still changing if their deposit varied by over 5% plus 0.005 atoms a nm² in the last 30, unless they swing. A swing's mean can depend on the time steps. Bare foreign adatoms that are under 1e-20 a site name no solid, unless the face also holds islands of them, or bare carbon chains.", "crowding": "A fragment's binding weakens as in DFT's layers of it, or of one with the same two or more atoms other than H, and steeply beyond the densest, which a small cell can make too sharp for a large ligand. Any other, and NH3, is raised by the layer's spreading pressure times its van der Waals footprint, and if it's volatile by at most its binding. Any attraction in DFT's layers is left out, unless single atoms gather into islands. A gas with a calculated vapour pressure counts as volatile above 1e-4 Pa, a sharp switch that can itself start or stop the growth. Only this cycle's own layers lend their curves, so another cycle on this face may crowd the same fragment differently. A molecule that may lie on top of the layer takes almost no room, so one that evaporates slowly can pile up past a layer. A metal complex's saddle is raised as its reactants are, and any other by the mean of its two sides. There are no hydrogen bonds between unlike species, so NH3 and H2O are hindered too much. In 5678 of our rev-vdW-DF2 calculations of a fragment or a saddle in a layer of another, made after this rule was chosen, the mean rise was 0.52 eV, and 0.80 eV by this rule, whose mean error was 0.50 eV (77% of the rises' mean size). 40% of those layers were of O, CO, Cl or F, and 75% on pure metals. A full layer can jam, since a step's products need their whole size in it, which can give a false lack of growth. Growth can be very sensitive to those sizes: making one residue 7% smaller cut one cycle's a hundredfold, and giving fragments that differ only in H their own sizes, in place of one, moved some onsets by over 200 K, in several functionals alike. The model also assumes that H crowds only H, that bare metal atoms crowd only each other, that a co-reactant's own O, N, halogen, Si, B, Al or Zn species crowd only each other (but for O beside a halide or oxide precursor), and that all the rest crowd each other. In DFT's layers those groups do crowd each other. The assumption stands in for a real layer's defects and for reactions on top of it, so the groups' amounts can add up to more than a real face holds. One further run has a single group. Where a layer was calculated in two cells, and its lone fragment binds more strongly in the wider one than in the narrower, that gain is left out, as is any smaller repulsion. Once off its Al, the alane's amine is crowded with the precursor's residues, on its own layer's curve, but is raised by at most its binding."}, "checks_against_measurements": ["This model missed our pass mark against published processes (70% of each outcome right, and temperatures within 50 K, better than guessing their median and 75% in order). So did an earlier version, whose cases guided its changes. It ran at its own doses, on flat faces, and is fitted to no case, but wasn't built blind to any. Growth counted, self-limited or not, at any temperature that the paper tried, unless one foreign solid stayed favoured. The figures are rev-vdW-DF2's. Its new cases are too few for a pass. Of 6 processes that grew the metal, it grew it in 3, but all of those are just old cases with one more dose. In 6 that grew an oxide or a nitride, it grew no metal, but nothing else either. For 7 precursors, its temperatures of decomposition were a mean 219 K from the published ones (42% of the absolute temperature; +162 K with its sign), or 120 K (23%; +40 K) if their carbon can become graphite, against 85 K for guessing their median. Many of the published ones are only upper bounds, and one is disputed. On the old cases, which are no test of the changes, it grew the metal in 19 of the 24 that did (RPBE in 4, and rev-vdW-DF2 in 2 if every adsorbate crowds every other), and wrongly in 3 of the 11 that didn't. It was off by 78 K (16%; +58 K) in 18 lowest reported temperatures of growth, against 47 K for guessing, and by 267 K (50%; +255 K) in 8 of decomposition, or 126 K (24%; +37 K) with graphite, against 86 K. Temperatures outside 50 to 650 °C count as those ends, and without graphite 9 of the 15 precursors didn't decompose below 650 °C. Most of the processes that grew the metal burn the ligands of Ru, Rh or Ir, and none confirms the model's growth from a chloride, or of a silicide or an aluminide.", "Against the tabulated enthalpies of 26 whole reactions of 12 precursors (halides, carbonyls and RuO₄), for each molecule of precursor, the mean absolute error was 1.57 eV (47% of the mean size) in rev-vdW-DF2, 1.59 (47%) in r²SCAN+rVV10, 1.94 (57%) in optB88-vdW and 1.76 (52%) in RPBE. Every one was too far uphill in every method, so the methods' spread doesn't show this error. VASP repeated three of them in all but RPBE, and was a further 0.05 to 0.36 eV uphill (2% to 13% of the error). In rev-vdW-DF2, 93 differences between them of over 0.3 eV (5.1 on average) were 15% off, and 95% had the right sign. So rev-vdW-DF2 missed our pass mark (0.5 eV and 15%). For 3 that burn two precursors' ligands, the mean absolute error was 5.53 eV (8.9% of the mean size) in rev-vdW-DF2, 4.46 (7.1%) in r²SCAN+rVV10, 5.67 (9.1%) in optB88-vdW and 4.88 (7.8%) in RPBE. So rev-vdW-DF2 missed our pass mark (the same).", "Against 15 barriers of small molecules on Ru, Rh, Ir and NiAl, derived from measurements (three are those of functionals that match molecular beams, one of them RPBE), the mean absolute error was 0.41 eV (46% of the mean size) in rev-vdW-DF2, 0.50 (55%) in r²SCAN+rVV10, 0.35 (39%) in optB88-vdW and 0.16 (18%) in RPBE. On average rev-vdW-DF2 put the 7 from the gas 0.56 eV (77%) too low, the 5 splittings on the surface 0.29 eV (31%) too low and the 3 recombinations 0.28 eV (22%) too high. In rev-vdW-DF2, 29 differences between them of over 0.2 eV (0.87 on average) were 58% off, and 86% had the right sign. So rev-vdW-DF2 missed our pass mark (0.2 eV and 25%, with differences under 50% off and 85% right in sign). RPBE met it. Trends between faces are barely tested. No measured case had a halogen, a precursor or a large ligand, or was on Mo or a silicide.", "Against 9 binding energies of H, O and small molecules on Ru, Rh and Ir, derived from measurements, the mean absolute error was 0.33 eV (29% of the mean size) in rev-vdW-DF2, 0.49 (43%) in r²SCAN+rVV10, 0.33 (29%) in optB88-vdW and 0.29 (25%) in RPBE. In rev-vdW-DF2, all of them were too strong. RPBE's error is mostly that of NH₃ and two alkanes, which it binds too weakly or not at all. In rev-vdW-DF2, 7 differences between them of over 0.2 eV (0.61 on average) were 25% off, and 100% had the right sign. So rev-vdW-DF2 missed our pass mark (0.2 eV and 25%, with differences under 50% off and 85% right in sign). Trends between faces are barely tested. No measured case had a halogen, a precursor or a large ligand, or was on Mo or a compound."], "this_network": {"fragments": 97, "steps": {"with a saddle": 143, "with no saddle on their lowest proposed path": 1, "with an estimated top": 3, "dropped, since a fragment of theirs falls apart by itself": 2}, "layers": 19}, "how_steps_are_given": "Each functional's list is the reaction energy and the barrier (electronic, in eV), and log10 of the rate constant per second at 200, 300 and 400 °C. All are for the bare face, and count from reactants that lie apart, so crowding changes them. A rate is the constant times each reactant's coverage, and a landing's is for one site at its dose's pressure. The bonds and the prefactor are rev-vdW-DF2's, and the prefactor goes with the electronic barrier at 300 °C. The lists of fastest steps rank only scissions, chosen transfers and desorption, and not additions or most other reverse steps, which may be faster.", "cycle": {"simulation": "rev-vdW-DF2's at 275 °C", "outcome": "the cycles deposit an excess of the co-reactant's metal, off the film's composition, with solid IrAl favoured; the co-reactant by itself, from the clean face, goes on depositing its own metal", "its last cycle's balance for each Ir atom, to two figures, without traces but with side reactions, which an endless supply of gas can make huge": "Ir(acac)(CO)2(g) + 2700 AlH3(N(CH3)3)(g) → 2700 Al(s) + Ir(s) + 0.1 AlH2(acac)(g) + 2700 N(CH3)3(g) + 0.93 C2H4(g) + 0.41 C2H2(g) + 3.8 CO(g) + 4100 H2(g)", "doubt": "For its gases to leave at 275 °C, the model's crowding has to weaken their binding: C2H2's by at least 1.0 eV. On a real face they may stay, or react in another way.", "route": "One closed route along that cycle's net flows, for one unit of Ir. Others run beside it, so its net reaction needn't be the balance. On balance this route takes up no AlH3(N(CH3)3).", "net": {"reaction": "Ir(acac)(CO)2(g) → Ir(s) + C2H4(g) + 1/2 C2H2(g) + 4 CO(g) + H2(g)", "electronic energy, and free energy at 200, 300 and 400 °C with each gas at 1 bar, in eV": {"rev-vdW-DF2": [5.88, 1.38, 0.57, -0.24], "r²SCAN+rVV10": [6.35, 1.86, 1.04, 0.24], "optB88-vdW": [5.74, 1.25, 0.44, -0.37], "RPBE": [5.19, 0.7, -0.11, -0.92]}, "agreement": "The functionals disagree on the sign at 300 °C, where they differ by up to 1.15 eV, or 213% of its mean size.", "by_other_methods": {"about": "Enthalpy at 298 K, partly from measurement. The gases and the solid's free atoms are in each method, in Gaussians, with rev-vdW-DF2's vibrations. The atoms condense by their elements' measured enthalpies of sublimation (CRC Handbook, 2000), and a compound forms from its elements in rev-vdW-DF2. It has no spin–orbit coupling, whose lowering of a heavy atom would put deposition further downhill. No rate or simulation uses it. Against the tabulated enthalpies of 12 reductions of gaseous halides and oxides by H₂, the mean absolute error was 0.46 eV (20% of the mean size) in ωB97M-V, 0.55 (23%) in ωB97M(2) and 0.35 (15%) in CCSD(T). So ωB97M-V missed our pass mark (0.5 eV and 15%). On the 26 reactions by which the slabs' methods were checked, the mean absolute error was 0.72 eV (21% of the mean size) in ωB97M-V, 0.85 (25%) in ωB97M(2) and 0.32 (9.4%) in CCSD(T). On the 3 that burn ligands, the mean absolute error was 1.68 eV (2.7% of the mean size) in ωB97M-V, 1.68 (2.7%) in ωB97M(2) and 0.32 (2.1%) in CCSD(T) (on the 1 that gave a value). No scored case had Rh or Ir.", "enthalpy_at_25_°C_eV": {"CCSD(T)": 4.11, "ωB97M-V": 4.06, "ωB97M(2)": 4.75}}}, "doses": [{"dose": "Ir(acac)(CO)2", "sum": "Al(s) + Ir(acac)(CO)2(g) + CH* + C* → Ir(s) + AlH* + 2 CH3C(C)O* + 1/2 C2H2(g) + 2 CO(g)", "steps": [{"step": "Ir(acac)(CO)2(g) → Ir(acac)(CO)2*", "rev-vdW-DF2": [-2.99, 0.0, 3.6, 3.6, 3.6], "r²SCAN+rVV10": [-3.57, 0.0, 3.6, 3.6, 3.6], "optB88-vdW": [-3.0, 0.0, 3.6, 3.6, 3.6], "RPBE": [-0.96, 0.0, 3.6, 3.6, 3.6]}, {"step": "Ir(acac)(CO)2* → Ir(acac)(CO)* + CO*", "rev-vdW-DF2": [-0.07, 0.42, 7.6, 8.3, 8.8], "r²SCAN+rVV10": [-0.07, 0.35, 8.3, 8.9, 9.4], "optB88-vdW": [-0.08, 0.45, 7.3, 8.1, 8.6], "RPBE": [-0.33, 0.79, 3.7, 5.1, 6.1], "bonds_at_the_saddle": "Ir–C 2.91 Å", "log10_prefactor": 12.0}, {"step": "Ir(acac)(CO)* → Ir(acac)* + CO*", "rev-vdW-DF2": [-0.04, 0.33, 8.7, 9.2, 9.6], "r²SCAN+rVV10": [-0.18, 0.22, 9.8, 10.1, 10.4], "optB88-vdW": [0.06, 0.34, 8.5, 9.1, 9.5], "RPBE": [0.39, 0.83, 3.3, 4.8, 5.9], "bonds_at_the_saddle": "Ir–C 2.63 Å", "log10_prefactor": 12.1}, {"step": "Ir(acac)* → Ir(CH3C(O)CC(CH3)O)* + H*", "rev-vdW-DF2": [-0.18, 0.9, 5.1, 6.5, 7.6], "r²SCAN+rVV10": [-0.25, 0.91, 4.9, 6.4, 7.5], "optB88-vdW": [-0.1, 0.95, 4.4, 6.0, 7.2], "RPBE": [0.08, 1.09, 3.0, 4.9, 6.1], "bonds_at_the_saddle": "C–H 1.50 Å", "log10_prefactor": 14.4}, {"step": "Ir(CH3C(O)CC(CH3)O)* → Ir* + CH3C(O)CC(CH3)O*", "rev-vdW-DF2": [0.32, 0.93, 3.7, 5.5, 6.7], "r²SCAN+rVV10": [0.33, 0.97, 3.3, 5.1, 6.4], "optB88-vdW": [0.27, 0.83, 4.8, 6.3, 7.4], "RPBE": [0.18, 0.78, 5.3, 6.7, 7.8], "bonds_at_the_saddle": "Ir–O 2.68 Å", "log10_prefactor": 13.6}, {"step": "CH3C(O)CC(CH3)O* → CH3C(C)O* + CH3CO*", "rev-vdW-DF2": [-0.19, 0.73, 5.0, 6.3, 7.1], "r²SCAN+rVV10": [0.74, 4.9, 6.2, 7.1], "optB88-vdW": [0.83, 4.0, 5.4, 6.4], "RPBE": [-0.48, 0.88, 3.5, 5.0, 6.0], "bonds_at_the_saddle": "C–C 1.90 Å", "log10_prefactor": 12.7}, {"step": "CH3CO* + C* → CH3C(C)O*", "rev-vdW-DF2": [0.16, 0.79, 4.0, 5.4, 6.4], "r²SCAN+rVV10": [0.36, 0.89, 3.0, 4.6, 5.7], "optB88-vdW": [0.11, 0.82, 3.7, 5.2, 6.3], "RPBE": [-0.12, 0.83, 3.6, 5.1, 6.2], "bonds_at_the_saddle": "C–C 1.96 Å", "log10_prefactor": 12.4}, {"step": "CO* → CO(g)", "times": "2", "rev-vdW-DF2": [2.18, 2.18, -6.5, -2.7, 0.0], "r²SCAN+rVV10": [2.43, 2.43, -9.2, -4.8, -1.8], "optB88-vdW": [2.13, 2.13, -6.0, -2.3, 0.4], "RPBE": [1.8, 1.8, -2.5, 0.7, 2.9], "log10_prefactor": 16.5}, {"step": "Al(s) → Al*", "reaction_energy_eV": {"rev-vdW-DF2": -1.25, "r²SCAN+rVV10": -1.29, "optB88-vdW": -1.3, "RPBE": -0.91}}, {"step": "2 CH* → C2H2*", "times": "1/2", "rev-vdW-DF2": [0.63, 1.26, -0.6, 1.8, 3.5], "r²SCAN+rVV10": [0.71, 1.31, -1.2, 1.3, 3.0], "optB88-vdW": [0.56, 1.23, -0.3, 2.0, 3.6], "RPBE": [0.58, 1.23, -0.3, 2.0, 3.6], "bonds_at_the_saddle": "C–C 2.33 Å", "log10_prefactor": 12.9}, {"step": "C2H2* → C2H2(g)", "times": "1/2", "rev-vdW-DF2": [3.06, 3.06, -14.7, -9.2, -5.3], "r²SCAN+rVV10": [3.38, 3.38, -18.1, -12.0, -7.7], "optB88-vdW": [2.89, 2.89, -13.0, -7.7, -4.0], "RPBE": [2.31, 2.31, -6.8, -2.6, 0.3], "log10_prefactor": 17.7}, {"step": "Al* + H* → AlH*", "rev-vdW-DF2": [0.03, 11.6, 11.9, 12.0], "r²SCAN+rVV10": [0.06, 0.18, 11.5, 11.8, 12.0], "optB88-vdW": [-0.03, 0.19, 11.3, 11.6, 11.9], "RPBE": [-0.13, 11.6, 11.9, 12.0], "bonds_at_the_saddle": "Al–H 2.77 Å", "log10_prefactor": 13.3}, {"step": "Ir* → Ir(s)", "reaction_energy_eV": {"rev-vdW-DF2": -1.83, "r²SCAN+rVV10": -1.93, "optB88-vdW": -1.73, "RPBE": -1.72}}]}, {"dose": "AlH3(N(CH3)3)", "sum": "AlH* + 2 CH3C(C)O* → Al(s) + C2H4(g) + 2 CO(g) + H2(g) + CH* + C*", "steps": [{"step": "CH3C(C)O* → CH3CO* + C*", "times": "2", "rev-vdW-DF2": [-0.16, 0.63, 5.1, 6.3, 7.0], "r²SCAN+rVV10": [-0.36, 0.52, 6.3, 7.2, 7.8], "optB88-vdW": [-0.11, 0.71, 4.3, 5.6, 6.5], "RPBE": [0.12, 0.95, 1.7, 3.4, 4.6], "bonds_at_the_saddle": "C–C 1.96 Å", "log10_prefactor": 11.8}, {"step": "CH3CO* → CH2CO* + H*", "times": "2", "rev-vdW-DF2": [0.23, 0.95, 3.2, 4.7, 5.8], "r²SCAN+rVV10": [0.11, 0.88, 3.9, 5.4, 6.4], "optB88-vdW": [0.33, 1.08, 1.8, 3.5, 4.8], "RPBE": [0.49, 1.19, 0.6, 2.6, 4.0], "bonds_at_the_saddle": "C–H 1.48 Å", "log10_prefactor": 13.1}, {"step": "CH2CO* → CHCO* + H*", "times": "2", "rev-vdW-DF2": [-0.23, 0.38, 10.8, 11.3, 11.7], "r²SCAN+rVV10": [0.45, 10.1, 10.7, 11.2], "optB88-vdW": [-0.22, 0.42, 10.3, 10.9, 11.4], "RPBE": [-0.35, 0.26, 12.1, 12.4, 12.6], "bonds_at_the_saddle": "C–H 1.43 Å", "log10_prefactor": 14.7}, {"step": "CHCO* → CO* + CH*", "times": "2", "rev-vdW-DF2": [-1.31, 0.41, 9.4, 10.1, 10.6], "r²SCAN+rVV10": [-1.49, 0.37, 9.9, 10.5, 10.9], "optB88-vdW": [-1.3, 0.44, 9.2, 9.9, 10.4], "RPBE": [-1.37, 0.39, 9.6, 10.3, 10.8], "bonds_at_the_saddle": "C–C 1.66 Å", "log10_prefactor": 13.7}, {"step": "AlH* → Al* + H*", "rev-vdW-DF2": [-0.03, 11.6, 11.9, 12.1], "r²SCAN+rVV10": [-0.06, 0.12, 11.8, 12.0, 12.2], "optB88-vdW": [0.03, 0.22, 10.8, 11.2, 11.4], "RPBE": [0.13, 0.3, 9.9, 10.5, 10.9], "bonds_at_the_saddle": "Al–H 2.77 Å", "log10_prefactor": 13.1}, {"step": "CO* → CO(g)", "times": "2", "values": "as above"}, {"step": "CH* + C* → CHC*", "rev-vdW-DF2": [0.72, 1.44, -2.3, 0.4, 2.3], "r²SCAN+rVV10": [0.79, 1.53, -3.2, -0.4, 1.6], "optB88-vdW": [0.68, 1.41, -2.0, 0.6, 2.5], "RPBE": [0.65, 1.41, -2.0, 0.7, 2.5], "bonds_at_the_saddle": "C–C 2.29 Å", "log10_prefactor": 13.0}, {"step": "CHC* + H* → C2H2*", "rev-vdW-DF2": [-0.56, 0.78, 5.0, 6.4, 7.4], "r²SCAN+rVV10": [-0.46, 0.82, 4.5, 6.0, 7.1], "optB88-vdW": [-0.61, 0.83, 4.4, 5.9, 7.0], "RPBE": [-0.61, 0.81, 4.7, 6.1, 7.1], "bonds_at_the_saddle": "C–H 1.48 Å", "log10_prefactor": 13.2}, {"step": "C2H2* + H* → CH2CH*", "rev-vdW-DF2": [0.35, 0.67, 5.7, 6.9, 7.8], "r²SCAN+rVV10": [0.48, 0.69, 5.4, 6.7, 7.6], "optB88-vdW": [0.29, 0.71, 5.3, 6.6, 7.5], "RPBE": [0.29, 0.67, 5.7, 6.9, 7.8], "bonds_at_the_saddle": "C–H 1.37 Å", "log10_prefactor": 12.8}, {"step": "CH2CH* + H* → C2H4*", "rev-vdW-DF2": [0.45, 8.0, 8.8, 9.4], "r²SCAN+rVV10": [0.25, 0.45, 8.0, 8.8, 9.4], "optB88-vdW": [0.08, 0.48, 7.6, 8.5, 9.2], "RPBE": [0.06, 0.45, 8.0, 8.8, 9.4], "bonds_at_the_saddle": "C–H 1.48 Å", "log10_prefactor": 12.7}, {"step": "C2H4* → C2H4(g)", "rev-vdW-DF2": [1.39, 1.39, 2.7, 5.1, 6.8], "r²SCAN+rVV10": [1.6, 1.6, 0.4, 3.2, 5.2], "optB88-vdW": [1.35, 1.35, 3.1, 5.5, 7.1], "RPBE": [0.61, 0.61, 11.0, 12.0, 12.7], "log10_prefactor": 17.3}, {"step": "2 H* → H2*", "rev-vdW-DF2": [0.96, 1.01, 4.0, 6.0, 7.3], "r²SCAN+rVV10": [1.18, 1.19, 2.2, 4.4, 6.0], "optB88-vdW": [0.88, 0.95, 4.7, 6.5, 7.8], "RPBE": [0.77, 0.93, 4.9, 6.7, 7.9], "bonds_at_the_saddle": "H–H 0.76 Å", "log10_prefactor": 14.9}, {"step": "H2* → H2(g)", "rev-vdW-DF2": [0.05, 0.05, 11.1, 11.0, 11.0], "r²SCAN+rVV10": [0.06, 0.06, 11.0, 10.9, 10.9], "optB88-vdW": [0.06, 0.06, 11.0, 10.9, 10.9], "RPBE": [-0.02, 0.0, 11.8, 11.6, 11.5], "log10_prefactor": 11.4}, {"step": "Al* → Al(s)", "reaction_energy_eV": {"rev-vdW-DF2": 1.25, "r²SCAN+rVV10": 1.29, "optB88-vdW": 1.3, "RPBE": 0.91}}]}]}, "competing_reactions": {"fastest_steps_of_each_reactant_and_ligand": {"Ir(acac)(CO)2*": [{"step": "Ir(acac)(CO)2* → Ir(acac)(CO)* + CO*", "values": "as above"}, {"step": "Ir(acac)(CO)2* → Ir(CH3C(O)CC(CH3)O)(CO)2* + H*", "rev-vdW-DF2": [-0.22, 1.02, 3.0, 4.6, 5.7], "r²SCAN+rVV10": [-0.32, 0.99, 3.4, 4.9, 6.0], "optB88-vdW": [-0.03, 1.22, 0.9, 2.8, 4.2], "RPBE": [0.31, 1.53, -2.5, 0.1, 1.9], "bonds_at_the_saddle": "C–H 1.48 Å", "log10_prefactor": 13.6}, {"step": "Ir(acac)(CO)2* → Ir(CO)2* + acac*", "note": "Its top is the highest of several saddles.", "rev-vdW-DF2": [0.35, 1.16, 0.5, 2.6, 4.1], "r²SCAN+rVV10": [0.35, 1.17, 0.5, 2.6, 4.0], "optB88-vdW": [0.43, 1.21, 0.0, 2.2, 3.7], "RPBE": [0.48, 1.47, -2.7, -0.1, 1.8], "bonds_at_the_saddle": "Ir–O 2.51 Å", "log10_prefactor": 12.8}, {"step": "Ir(acac)(CO)2* → Ir(acac)(CO)2(g)", "rev-vdW-DF2": [2.99, 2.99, -12.9, -7.4, -3.6], "r²SCAN+rVV10": [3.57, 3.57, -19.0, -12.5, -7.9], "optB88-vdW": [3.0, 3.0, -13.0, -7.5, -3.7], "RPBE": [0.96, 0.96, 8.7, 10.4, 11.5], "log10_prefactor": 18.9}], "AlH3(N(CH3)3)*": [{"step": "AlH3(N(CH3)3)* → AlH2(N(CH3)3)* + H*, with no saddle by assumption", "note": "Many starts of AlH3(N(CH3)3)* fell apart as they relaxed on the learned potential PET-MAD, so the simulation lets it split and rejoin with no saddle, beside any path that has one. DFT didn't test that.", "reaction_energy_eV": {"rev-vdW-DF2": -0.08, "r²SCAN+rVV10": -0.05, "optB88-vdW": -0.09, "RPBE": -0.1}}, {"step": "AlH3(N(CH3)3)* → AlH2(N(CH3)3)* + H*", "rev-vdW-DF2": [-0.08, 0.11, 12.3, 12.5, 12.6], "r²SCAN+rVV10": [-0.05, 12.0, 12.2, 12.4], "optB88-vdW": [-0.09, 0.13, 12.2, 12.4, 12.5], "RPBE": [-0.1, 0.12, 12.3, 12.5, 12.6], "bonds_at_the_saddle": "Al–H 2.64 Å", "log10_prefactor": 13.5}, {"step": "AlH3(N(CH3)3)* → AlH3* + N(CH3)3*", "note": "Its top isn't a converged saddle, but is held where a learned potential's was.", "rev-vdW-DF2": [0.21, 1.79, -3.8, -0.7, 1.5], "r²SCAN+rVV10": [0.28, 2.0, -6.0, -2.5, 0.0], "optB88-vdW": [0.15, 1.77, -3.6, -0.5, 1.7], "RPBE": [0.62, 1.56, -1.4, 1.4, 3.3], "log10_prefactor": 15.1}, {"step": "AlH3(N(CH3)3)* → AlH3(N(CH3)3)(g)", "rev-vdW-DF2": [4.49, 4.49, -29.5, -21.4, -15.7], "r²SCAN+rVV10": [5.29, 5.29, -38.0, -28.4, -21.7], "optB88-vdW": [4.27, 4.27, -27.2, -19.5, -14.1], "RPBE": [3.33, 3.33, -17.1, -11.2, -7.0], "log10_prefactor": 18.1}], "acac*": [{"step": "acac* → CH3C(O)CC(CH3)O* + H*", "rev-vdW-DF2": [-0.39, 0.5, 9.4, 10.2, 10.7], "r²SCAN+rVV10": [-0.48, 0.52, 9.2, 10.0, 10.5], "optB88-vdW": [-0.36, 0.51, 9.2, 10.0, 10.6], "RPBE": [-0.46, 0.32, 11.2, 11.7, 12.0], "bonds_at_the_saddle": "C–H 1.48 Å", "log10_prefactor": 14.5}, {"step": "acac* → CH3C(CH)O* + CH3CO*", "rev-vdW-DF2": [-0.71, 0.39, 9.1, 9.8, 10.3], "r²SCAN+rVV10": [-0.8, 0.41, 9.0, 9.7, 10.2], "optB88-vdW": [-0.7, 0.37, 9.3, 10.0, 10.4], "RPBE": [-0.94, 0.36, 9.5, 10.1, 10.6], "bonds_at_the_saddle": "C–C 2.10 Å", "log10_prefactor": 13.2}], "CO*": [{"step": "CO* → CO(g)", "values": "as above"}, {"step": "CO* → C* + O*", "rev-vdW-DF2": [1.25, 3.12, -20.5, -14.8, -10.8], "r²SCAN+rVV10": [1.18, 3.24, -21.8, -15.9, -11.8], "optB88-vdW": [1.36, 3.23, -21.7, -15.8, -11.7], "RPBE": [1.66, 3.49, -24.5, -18.1, -13.6], "bonds_at_the_saddle": "C–O 1.82 Å", "log10_prefactor": 12.6}], "N(CH3)3*": [{"step": "N(CH3)3* → CH3N(CH2)CH3* + H*", "rev-vdW-DF2": [-0.29, 0.77, 5.8, 7.1, 7.9], "r²SCAN+rVV10": [-0.38, 0.73, 6.3, 7.4, 8.3], "optB88-vdW": [-0.23, 0.88, 4.7, 6.1, 7.1], "RPBE": [-0.16, 0.9, 4.5, 6.0, 7.0], "bonds_at_the_saddle": "C–H 1.43 Å", "log10_prefactor": 13.8}, {"step": "N(CH3)3* → N(CH3)3(g)", "rev-vdW-DF2": [1.42, 1.42, 3.2, 5.6, 7.3], "r²SCAN+rVV10": [1.71, 1.71, 0.1, 3.0, 5.1], "optB88-vdW": [1.47, 1.47, 2.7, 5.2, 6.9], "RPBE": [0.16, 0.16, 13.0, 13.1, 13.1], "log10_prefactor": 18.1}]}, "the_precursor_alone": {"about": "One dose and purge of the precursor on the clean face at 400 °C, in rev-vdW-DF2's simulation.", "gases_given_off_less_taken_up_per_nm2": {"CO(g)": 46, "H2(g)": 26, "C2H2(g)": 14, "Ir(acac)(CO)2(g)": -12, "CH2CO(g)": 0.66}, "left_on_each_nm2": {"C*": 3.1, "CH*": 1.4, "C2*": 0.85, "CHC*": 0.3}, "one_of_its_routes": "Ir(acac)(CO)2(g) → Ir(s) + 3/2 C2H2(g) + 4 CO(g) + 2 H2(g)", "steps": [{"step": "Ir(acac)(CO)2(g) → Ir(acac)(CO)2*", "values": "as above"}, {"step": "Ir(acac)(CO)2* → Ir(acac)(CO)* + CO*", "values": "as above"}, {"step": "Ir(acac)(CO)* → Ir(acac)* + CO*", "values": "as above"}, {"step": "Ir(acac)* → Ir(CH3C(O)CC(CH3)O)* + H*", "values": "as above"}, {"step": "Ir(CH3C(O)CC(CH3)O)* → Ir* + CH3C(O)CC(CH3)O*", "values": "as above"}, {"step": "CH3C(O)CC(CH3)O* → CH3C(C)O* + CH3CO*", "values": "as above"}, {"step": "CH3C(C)O* → CH3CO* + C*", "values": "as above"}, {"step": "CH3CO* → CH2CO* + H*", "times": "2", "values": "as above"}, {"step": "CH2CO* → CHCO* + H*", "times": "2", "values": "as above"}, {"step": "CHCO* → CO* + CH*", "times": "2", "values": "as above"}, {"step": "CO* → CO(g)", "times": "4", "values": "as above"}, {"step": "C* + H* → CH*", "rev-vdW-DF2": [-0.47, 0.63, 6.5, 7.6, 8.4], "r²SCAN+rVV10": [-0.37, 0.68, 6.0, 7.2, 8.1], "optB88-vdW": [-0.5, 0.66, 6.2, 7.3, 8.2], "RPBE": [-0.54, 0.62, 6.6, 7.7, 8.5], "bonds_at_the_saddle": "C–H 1.53 Å", "log10_prefactor": 13.2}, {"step": "2 CH* → C2H2*", "times": "3/2", "values": "as above"}, {"step": "C2H2* → C2H2(g)", "times": "3/2", "values": "as above"}, {"step": "2 H* → H2*", "times": "2", "values": "as above"}, {"step": "H2* → H2(g)", "times": "2", "values": "as above"}, {"step": "Ir* → Ir(s)", "values": "as above"}]}, "by_thermodynamics": {"about": "Each reactant's most favourable overall reaction by itself or with the film, whatever its rate, among the calculated solids and this network's gases, by rev-vdW-DF2's free energy at 300 °C.", "Ir(acac)(CO)2": {"reaction": "Ir(acac)(CO)2(g) → Ir(s) + 13/4 C(s) + 2 CO2(g) + 7/4 CH4(g)", "electronic energy, and free energy at 200, 300 and 400 °C with each gas at 1 bar, in eV": {"rev-vdW-DF2": [-2.57, -4.21, -4.52, -4.82], "r²SCAN+rVV10": [-2.59, -4.23, -4.54, -4.84], "optB88-vdW": [-2.44, -4.08, -4.39, -4.69], "RPBE": [-2.17, -3.81, -4.12, -4.43]}, "agreement": "The functionals agree on the sign at 300 °C, where they differ by up to 0.42 eV, or 10% of its mean size."}, "AlH3(N(CH3)3)": {"reaction": "AlH3(N(CH3)3)(g) → AlN(s) + 3 CH4(g)", "electronic energy, and free energy at 200, 300 and 400 °C with each gas at 1 bar, in eV": {"rev-vdW-DF2": [-4.87, -5.97, -6.21, -6.44], "r²SCAN+rVV10": [-5.29, -6.39, -6.63, -6.86], "optB88-vdW": [-4.94, -6.04, -6.27, -6.5], "RPBE": [-4.98, -6.09, -6.32, -6.55]}, "agreement": "The functionals agree on the sign at 300 °C, where they differ by up to 0.42 eV, or 7% of its mean size."}}, "decomposition_in_the_gas": {"method": "Single points in Gaussian bases in our DFT code, on PBE0-D3(BJ) structures, for the single steps that a search with the learned potential OrbMol-v2 found likeliest. Saddles have transition-state theory's rates, and bonds that break without one a ceiling, from rejoining at every collision. The rates are for 10 Pa of the vapour in 100 Pa of N2, and are forward ones alone, so less is lost where the products rejoin. Surfaces, chains and routes of several steps aren't counted, and can be far faster. Against 5 measured rates of silanes' and aluminium alkyls' eliminations at high pressure, the rates were off by a mean factor of 18.1 in ωB97M-V, 19.8 in PBE0-D3(BJ) and 86.0 in r²SCAN-D4. As free-energy barriers, in ωB97M-V, 8 differences between them of over 0.2 eV (0.68 on average) were 29% off, and 100% had the right sign. So ωB97M-V missed our pass mark (tenfold, with differences under 50% off and 85% right in sign). No transition metal's rate was checked, nor the slowing at low pressure. These rates aren't in the simulation.", "Ir(acac)(CO)2": {"fastest_at_400_°C": "Ir(acac)(CO)2 → Ir(acac)(CO) + CO", "log10 of a ceiling on the calculated channels' forward rate per second at 200, 300 and 400 °C": {"ωB97M-V": [-11.7, -6.4, -2.7], "PBE0-D3(BJ)": [-14.8, -9.0, -5.0], "r²SCAN-D4": [-15.8, -9.8, -5.7], "ωB97M(2)": [-13.8, -8.1, -4.2], "CCSD(T)": [-12.9, -7.4, -3.6]}}, "AlH3(N(CH3)3)": {"fastest_at_400_°C": "AlH3(N(CH3)3) → AlH3 + N(CH3)3", "log10 of a ceiling on the calculated channels' forward rate per second at 200, 300 and 400 °C": {"ωB97M-V": [2.3, 4.2, 5.3], "PBE0-D3(BJ)": [2.3, 4.2, 5.3], "r²SCAN-D4": [2.0, 4.1, 5.2], "ωB97M(2)": [2.2, 4.2, 5.3], "CCSD(T)": [2.1, 4.1, 5.3]}}}}, "simulated_growth": {"about": "Simulated every 25 °C. Growth is the metal's atoms a nm² in the last cycle, and counts from 0.15. It's unlimited, as in chemical vapour deposition, if it's over 30 or if a dose of the precursor by itself still deposits over a quarter as much after 200 to 1,900 s of it, on the shared steps, which lack any traps or routes that this cycle's add. That deposit may then still be changing, by tenfold or more. What one reactant deposits otherwise is named at about that share, and etching is a net loss of the metal. Such rates assume an endless supply of gas. Self-limited growth needn't be saturated, since the cycle may clear the residues that stop a reactant by itself. A window is where growth is self-limited, the metal's share of the deposit is within 9 at.% of the film's, the precursor doesn't go on depositing with its residues, and no foreign solid is named. One is named only if it's favoured at the end of every dose (in unlimited growth, of the precursor's), among the elements and the incomplete set of compounds, nearly all binary, that were calculated. The face also has to hold over one atom a nm² of each of its foreign elements, even if only in whole ligands, so a solid may be favoured within a window too. Of several, the one that gains most for each of its atoms is named, though another may be more stable. All four functionals put every checked deposition from a halide, a carbonyl or RuO4 too far uphill, by about half of its enthalpy's mean size, so a lack of growth, or etching, may be false even where they agree.", "doubt": "The precursor's carbon has no sink in the model's main runs, so any that stays shuts the face, and limits the growth by assumption. A lack of deposition by the precursor alone, or a window's upper end, is therefore no sign that it's stable. In the other limit, if its carbon can also become graphite with no barrier, which may be too easy, the precursor alone first goes on depositing at 175 °C in rev-vdW-DF2. Only bare C atoms and chains become graphite, so any other fragments can jam the face, and delay that by over 100 K.", "rev-vdW-DF2": {"outcomes": {"50 to 125 °C": "no growth of Ir, with solid C favoured", "150 °C": "no growth of Ir, with solid IrAl favoured; the co-reactant by itself, from the clean face, goes on depositing its own metal", "175 to 250 °C": "the cycles deposit an excess of the co-reactant's metal, with solid IrAl favoured; the co-reactant by itself, from the clean face, goes on depositing its own metal", "275 to 300 °C": "the cycles deposit an excess of the co-reactant's metal, off the film's composition, with solid IrAl favoured; the co-reactant by itself, from the clean face, goes on depositing its own metal", "325 to 650 °C": "unlimited growth, off the film's composition, with solid C favoured; the co-reactant by itself, from the clean face, goes on depositing its own metal"}, "°C": [100, 150, 200, 250, 300, 350, 400], "Ir in a cycle": [0, 0, 0, 0.12, 1.5, 4.1, 10], "Al in a cycle": [0, 0.92, 19, 360, 4400, 34000, 200000], "Ir from the precursor alone, with no sink for its carbon": [0, 0.015, 0, 0.018, 0.36, 2.4, 8.9], "Ir from the precursor alone, if its residues can form solids, and its carbon graphite, with no barrier": [0, 0.11, 1.5, 22, 220, 1600, 8200], "atoms from AlH3(N(CH3)3) alone, in one dose after a long exposure of the clean face": [0, 0.65, 20, 370, 4400, 34000, 200000], "C left in broken ligands by its first dose": [6.7, 5.9, 7.4, 13, 13, 8.8, 6.8], "at_150_°C_where_the_cycles_give_no_growth": {"left_on_each_nm2": {"Al*": 16, "CH*": 6.7, "Al(N(CH3)3)*": 3.2, "CH3C*": 1.6}, "most_limiting_step": "The face is still slowly filling with C, of which the doses remove less than they bring."}}, "r²SCAN+rVV10": {"outcomes": {"50 to 175 °C": "no growth of Ir, with solid C favoured", "200 °C": "no growth of Ir, with solid IrAl favoured; the co-reactant by itself, from the clean face, goes on depositing its own metal", "225 to 275 °C": "the cycles deposit an excess of the co-reactant's metal, with solid IrAl favoured; the co-reactant by itself, from the clean face, goes on depositing its own metal", "300 to 650 °C": "unlimited growth, off the film's composition, with solid C favoured; the co-reactant by itself, from the clean face, goes on depositing its own metal"}, "°C": [100, 150, 200, 250, 300, 350, 400], "Ir in a cycle": [0, 0.0098, 0, 0.0097, 0.2, 2.1, 9.4], "Al in a cycle": [0, 0, 0.3, 4.9, 79, 840, 6500], "Ir from the precursor alone, with no sink for its carbon": [0, 0.0058, 0, 0, 0.11, 0.95, 7.5], "Ir from the precursor alone, if its residues can form solids, and its carbon graphite, with no barrier": [0, 0.021, 0.37, 4.4, 47, 370, 2200], "atoms from AlH3(N(CH3)3) alone, in one dose after a long exposure of the clean face": [0, 0, 0.21, 5.7, 79, 840, 6500], "still_changing_in_the_last_cycle": "200 °C", "C left in broken ligands by its first dose": [7.5, 6.3, 5.0, 8.2, 10, 9.7, 8.7], "at_200_°C_where_the_cycles_give_no_growth": {"left_on_each_nm2": {"Al*": 16, "CH*": 7.4, "Al(N(CH3)3)*": 3.4, "CH3C*": 1.7}, "most_limiting_step": "None was found within a few cycles, but making CH2CH* + H* → C2H4* ten times faster both ways helps later. Over the last 20 of 200 more cycles the mean growth is 0.0017 with that haste, and 0.00064 without. No other step was followed so long."}}, "optB88-vdW": {"outcomes": {"50 to 100 °C": "no growth of Ir, with solid C favoured", "125 °C": "no growth of Ir, with solid IrAl favoured; the co-reactant by itself, from the clean face, goes on depositing its own metal", "150 to 200 °C": "the cycles deposit an excess of the co-reactant's metal, with solid IrAl favoured; the co-reactant by itself, from the clean face, goes on depositing its own metal", "225 to 325 °C": "the cycles deposit an excess of the co-reactant's metal, off the film's composition, with solid IrAl favoured; the co-reactant by itself, from the clean face, goes on depositing its own metal", "350 to 650 °C": "unlimited growth, off the film's composition, with solid C favoured; the co-reactant by itself, from the clean face, goes on depositing its own metal"}, "°C": [100, 150, 200, 250, 300, 350, 400], "Ir in a cycle": [0, 0, 0.12, 1.3, 3.7, 4.3, 9.2], "Al in a cycle": [0, 1.8, 42, 750, 8400, 62000, 350000], "Ir from the precursor alone, with no sink for its carbon": [0, 0.008, 0, 0.0073, 0.21, 1.9, 8.3], "Ir from the precursor alone, if its residues can form solids, and its carbon graphite, with no barrier": [0, 0.12, 2.1, 33, 340, 2400, 12000], "atoms from AlH3(N(CH3)3) alone, in one dose after a long exposure of the clean face": [0, 1.6, 42, 750, 8400, 62000, 350000], "still_changing_in_the_last_cycle": "125 °C", "C left in broken ligands by its first dose": [7.3, 6.3, 11, 16, 16, 12, 5.7], "at_125_°C_where_the_cycles_give_no_growth": {"left_on_each_nm2": {"Al*": 15, "Al(N(CH3)3)*": 3.4, "CH3C(C)O*": 3.3, "CO*": 1.9}, "most_limiting_step": "None was found within a few cycles, but making Al(N(CH3)3)* → Al* + N(CH3)3* ten times faster both ways helps later. Over the last 20 of 200 more cycles the mean growth is 0.0037 with that haste, and 0.00072 without. No other step was followed so long."}}, "RPBE": {"outcomes": {"50 to 100 °C": "no growth of Ir, with solid IrAl favoured", "125 °C": "no growth of Ir, with solid C favoured", "150 °C": "no growth of Ir, with solid IrAl favoured", "175 to 650 °C": "the cycles deposit an excess of the co-reactant's metal, with solid IrAl favoured; the co-reactant by itself, from the clean face, goes on depositing its own metal"}, "°C": [100, 150, 200, 250, 300, 350, 400], "Ir in a cycle": [0, 0, 0, 0, 0, 0, 0], "Al in a cycle": [0, 0.19, 5.3, 99, 1300, 11000, 73000], "Ir from the precursor alone, with no sink for its carbon": [0, 0, 0, 0, 0, 0, 0], "Ir from the precursor alone, if its residues can form solids, and its carbon graphite, with no barrier": [0, 0.0072, 0.036, 0.32, 0.53, 0.47, 0.38], "atoms from AlH3(N(CH3)3) alone, in one dose after a long exposure of the clean face": [0, 0.12, 4.3, 98, 1300, 11000, 73000], "still_changing_in_the_last_cycle": "150 °C", "C left in broken ligands by its first dose": [0, 0.23, 0.91, 0.76, 0.98, 0.93, 0.73], "at_150_°C_where_the_cycles_give_no_growth": {"left_on_each_nm2": {"Al*": 16, "Al(N(CH3)3)*": 3.4, "CO*": 1.5, "CH*": 1.5}, "most_limiting_step": "CO* → CO(g), in the dose and purge of AlH3(N(CH3)3). Its barrier on the bare face is 1.80 eV. Made ten times faster both ways, it raises the growth a few cycles later from 0.00058 to 0.001, the most of 17 tried that pile up no residue. Over the last 20 of 200 more cycles the mean growth is 0.00091 with that haste, and 0.00053 without."}}, "rev-vdW-DF2, if every adsorbate crowds every other": {"50 to 75 °C": "no growth of Ir, with solid IrAl favoured", "100 to 125 °C": "no growth of Ir, with solid C favoured", "150 to 200 °C": "no growth of Ir, with solid IrAl favoured", "225 to 325 °C": "no growth of Ir, with solid C favoured", "350 to 650 °C": "no growth of Ir, with solid IrAl favoured"}}, "one_simulated_cycle": {"about": "Cycle 7 of rev-vdW-DF2's simulation at 275 °C, on each nm². Only the largest amounts are given.", "doses": [{"dose": "Ir(acac)(CO)2", "gases_given_off_less_taken_up": {"CO(g)": 0.98, "Ir(acac)(CO)2(g)": -0.48, "N(CH3)3(g)": 0.26, "C2H2(g)": 0.19, "H2(g)": 0.018}, "left_after_its_purge": {"Al*": 16, "CH*": 5.6, "AlH*": 2.9, "Al(N(CH3)3)*": 1.8, "CH3C(C)O*": 0.85, "CHC*": 0.72}}, {"dose": "AlH3(N(CH3)3)", "gases_given_off_less_taken_up": {"H2(g)": 2000, "AlH3(N(CH3)3)(g)": -1300, "N(CH3)3(g)": 1300, "CO(g)": 0.85, "C2H4(g)": 0.45, "AlH2(acac)(g)": 0.049, "C2H2(g)": 0.011}, "left_after_its_purge": {"Al*": 16, "CH*": 6.1, "AlH*": 2.5, "Al(N(CH3)3)*": 2.0, "CHC*": 0.74, "C*": 0.5}}]}, "simulated_window_up_to_400_°C": {"rev-vdW-DF2": "none", "r²SCAN+rVV10": "none", "optB88-vdW": "none", "RPBE": "none", "agreement": "No functional has one.", "rev-vdW-DF2, if every adsorbate crowds every other": "none"}}